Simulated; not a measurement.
{"formula": "HgSbI3", "space_group": "R-3", "property": "relaxed structure and formation energy", "method": {"name": "r²SCAN+rVV10", "program": "our DFT code"}, "notes": ["The values with spin–orbit coupling rest on a further run, with no atom moved. All the others leave it out. In our tests on six compounds, our DFT code and VASP differed by 0.01 eV per atom on average in the coupling's effect on the formation energy.", "The hull is built from a list of measured and predicted phases of these elements, in the same method. Most of those were relaxed by a learned potential and then loosely by DFT, which in a few left the potential's cell as it was.", "Our list of phases has no other structure of this formula, so none was compared.", "The gap of a halide in r²SCAN+rVV10 is typically 25 to 35% too narrow, by our tests.", "With spin–orbit coupling a gap in r²SCAN+rVV10 is usually too narrow, so it needn't be nearer the real one than the gap without."], "structure": {"cell": {"a": 7.369, "c": 27.7}, "sites": [["Hg", "6c", 0, 0, 0.165], ["Sb", "6c", 0, 0, 0.3341], ["I", "18f", 0.0054, 0.3401, 0.065]], "relaxed_in": "r²SCAN+rVV10", "before_relaxation": {"source": "a calculated one from the Alexandria database", "space_group": "R-3", "cell": {"a": 7.627, "c": 30.586}, "sites": [["Hg", "6c", 0, 0, 0.1625], ["Sb", "6c", 0, 0, 0.3336], ["I", "18f", 0.0017, 0.3517, 0.0586]]}}, "values": {"formation_energy_eV_per_atom": -0.199, "energy_above_hull_meV_per_atom": 122, "cohesive_energy_eV_per_atom": 1.78, "band_gap_eV": 1.57, "gap_is_direct": false, "least_direct_gap_eV": 1.66, "density_g_per_cm3": 5.38, "volume_Å3_per_atom": 43.42, "magnetic_order": "none", "formation_energy_with_spin_orbit_eV_per_atom": -0.17, "band_gap_with_spin_orbit_eV": 1.31, "least_direct_gap_with_spin_orbit_eV": 1.31, "dimensions_of_bonding": 3, "is_polar": false, "nearest_neighbours_Å": {"Sb–I": 3.0, "Hg–I": 3.72}, "neighbours": {"Hg": "6 I (3 at 3.72 and 3 at 3.78 Å)", "Sb": "6 I (3 at 3.00 and 3 at 3.07 Å) [SbI₆ octahedron]", "I": "2 Sb at 3.00 and 3.07 Å (89° apart) and 2 Hg at 3.72 and 3.78 Å"}, "lowest_mixture_of_other_formulas": [{"formula": "SbI3", "space_group": "R-3", "share_of_atoms": 0.514, "formation_energy_eV_per_atom": -0.367, "structure_is_from": "the Materials Project"}, {"formula": "Hg6Sb5I7", "space_group": "Pa-3", "share_of_atoms": 0.257, "formation_energy_eV_per_atom": -0.25, "structure_is_by_analogy": true}, {"formula": "HgI", "space_group": "I4/mmm", "share_of_atoms": 0.229, "formation_energy_eV_per_atom": -0.295, "structure_is_from": "the Materials Project"}], "energy_above_that_mixture_meV_per_atom": 122}, "notes_on_the_results": {"notes": ["DFT reaches this structure both by itself and after a learned potential has taken the relaxation's first steps. No distortion of lower symmetry was looked for, except any that an order of spins or orbitals brings, so the crystal may be unstable against one.", "Through its 6 I, Hg shares a face with 1 Sb, edges with 3 Hg, and corners with 9 Sb. Through its 6 I, Sb shares a face with 1 Hg, edges with 3 Sb, and corners with 9 Hg.", "The crystal's strongest bonds, judged by their lengths, formed layers before its relaxation, and now form a three-dimensional network. A bond that joins them, Hg–I, has shortened from 4.15 to 3.72 Å.", "The formation energy is relative to solid Hg, rhombohedral Sb and solid I₂.", "No moments survive from a start with parallel spins.", "The band gap is indirect, from a point near k = (0, 0, 0.64) to a point near k = (0.24, −0.16, 0.83). At their nearest, the two edges' k-points lie 0.21 Å⁻¹ apart. The least direct gap lies at a point near k = (0.06, −0.04, 0.59). Here k is in the reciprocal axes of the conventional cell."], "on_the_method": {"known_error": "On compounds with a large volume per atom in our tests, it missed measured formation enthalpies by 0.06 eV per atom and volumes by 1.7% on average. Its competing phases and elements may have used any of our builds. Put on one zero, their energies agreed within 0.13 meV per atom in nine of ten, but about one magnetic run in fifty ended in another state."}}, "run_times": {"relaxation_and_ground_state": ["The learned potential PET-MAD, first guess at the structure, which DFT may not use (10 atoms): 12 s on 4 vCPUs (Intel Xeon).", "Our DFT code, r²SCAN+rVV10 single point, 3 runs (10 atoms): from 6 s (16 k-points) to 18 s (25 k-points, spin-polarised) on 4 vCPUs (Intel Xeon), summing to 40 s.", "Our DFT code, r²SCAN+rVV10 relaxation, 2 runs (10 atoms): 10 s (100 k-points, 2 steps) and 16 s (25 k-points, 8 steps) on 16 vCPUs (Intel Xeon).", "Our DFT code, r²SCAN+rVV10 relaxation, 2 runs (10 atoms, 16 k-points, 5 steps): 16 to 17 s each on 4 vCPUs (Intel Xeon).", "Our DFT code, r²SCAN+rVV10 single point with band energies, 3 runs (10 atoms, 25 k-points): from 8 s to 12 s (both of those: bands at 30 k-points) on 16 vCPUs (Intel Xeon), summing to 29 s.", "Our DFT code, r²SCAN+rVV10 single point with band energies (10 atoms, 25 k-points, bands at 23 k-points): 20 s on 4 vCPUs (Intel Xeon).", "Our DFT code, r²SCAN+rVV10+SOC single point with band energies, 2 runs (10 atoms, 16 k-points): 14 s (with a search for the band edges over many further k-points) and 16 s (bands at 12 k-points) on 16 vCPUs (Intel Xeon).", "Together these used 30 vCPU-minutes."]}}